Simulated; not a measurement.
{"formula": "Ba6BiB3S12", "space_group": "P2_1/c", "property": "relaxed structure and ground state", "method": {"name": "vdW-DF3-opt2", "program": "VASP 6.6.1", "in_general": "The crystal is relaxed with density functional theory in VASP, a plane-wave PAW code, using vdW-DF3-opt2, a nonlocal van der Waals functional, with spin. DFT starts from a learned potential's guess (PET-MAD or PET-OMat) where that lies near the starting structure, and from the starting structure too where the guess goes far. A few collinear magnetic orders are tried wherever a moment survives, and the relaxation keeps the starting symmetry unless such an order lowers it. All this is at 0 K, for perfectly ordered crystals, without zero-point energy, spin–orbit coupling or a Hubbard U. VASP gives the energies, forces and stresses, and our own optimiser moves the atoms and the cell, with the stress corrected for the finite cutoff.", "caveats": ["Spin–orbit coupling, which is left out, may narrow this gap. In our tests on 266 insulators with bismuth, pooled over methods from PBE and r²SCAN to hybrids and G₀W₀, it took 0.45 eV off the gap in the median, and up to 1.7."]}, "values": {"volume_Å3_per_atom": 24.96, "density_g_per_cm3": 4.39, "formation_energy_eV_per_atom": -1.524, "band_gap_eV": 2.43, "least_direct_gap_eV": 2.43, "magnetic_order": "none"}, "structure": {"cell": {"a": 12.834, "b": 21.031, "c": 8.302, "beta": 101.42}, "sites": [["Ba", "4e", 0.0117, 0.1579, 0.3682], ["Ba", "4e", 0.109, 0.6328, 0.6614], ["Ba", "4e", 0.2636, 0.0823, 0.066], ["Ba", "4e", 0.2703, 0.0125, 0.5538], ["Ba", "4e", 0.3673, 0.6382, 0.4078], ["Ba", "4e", 0.4847, 0.6664, 0.9731], ["Bi", "4e", 0.2607, 0.2427, 0.7418], ["B", "4e", 0.0577, 0.0065, 0.7699], ["B", "4e", 0.2365, 0.7203, 0.031], ["B", "4e", 0.4709, 0.532, 0.7338], ["S", "4e", 0.079, 0.0184, 0.2416], ["S", "4e", 0.0945, 0.0863, 0.7109], ["S", "4e", 0.11, 0.2052, 0.0229], ["S", "4e", 0.1335, 0.7375, 0.3935], ["S", "4e", 0.1663, 0.5475, 0.3514], ["S", "4e", 0.2287, 0.634, 0.0358], ["S", "4e", 0.2634, 0.1531, 0.4251], ["S", "4e", 0.3356, 0.5577, 0.7342], ["S", "4e", 0.3472, 0.7402, 0.6648], ["S", "4e", 0.4094, 0.2059, 0.1107], ["S", "4e", 0.434, 0.0895, 0.8167], ["S", "4e", 0.495, 0.5496, 0.2068]], "relaxed_in": "vdW-DF3-opt2", "starting_structure": "a measured one from the Crystallography Open Database", "before_relaxation": {"space_group": "P2_1/c", "cell": {"a": 12.946, "b": 21.17, "c": 8.421, "beta": 101.69}, "sites": [["Ba", "4e", 0.0121, 0.1581, 0.3697], ["Ba", "4e", 0.1096, 0.6322, 0.659], ["Ba", "4e", 0.2637, 0.0824, 0.0614], ["Ba", "4e", 0.2684, 0.012, 0.5496], ["Ba", "4e", 0.369, 0.6377, 0.4052], ["Ba", "4e", 0.4862, 0.6665, 0.9697], ["Bi", "4e", 0.26, 0.247, 0.738], ["B", "4e", 0.057, 0.0057, 0.7698], ["B", "4e", 0.2371, 0.7207, 0.0279], ["B", "4e", 0.472, 0.5306, 0.7349], ["S", "4e", 0.0785, 0.0187, 0.2383], ["S", "4e", 0.0923, 0.0848, 0.7096], ["S", "4e", 0.1096, 0.2049, 0.0266], ["S", "4e", 0.135, 0.7372, 0.3934], ["S", "4e", 0.1645, 0.5486, 0.3459], ["S", "4e", 0.2303, 0.6353, 0.0316], ["S", "4e", 0.2629, 0.1525, 0.4189], ["S", "4e", 0.3371, 0.5563, 0.7297], ["S", "4e", 0.3468, 0.74, 0.659], ["S", "4e", 0.4086, 0.206, 0.1158], ["S", "4e", 0.4334, 0.0874, 0.8146], ["S", "4e", 0.4934, 0.5497, 0.2036]]}}, "measured": ["The calculation began from the structure of COD 4342933 (Li et al., Inorganic Chemistry, 2015, doi:10.1021/acs.inorgchem.5b00189)."], "notes_on_the_results": {"notes": ["Relaxed Ba₆BiB₃S₁₂: space group P2_1/c, 88 atoms in the primitive cell, 24.96 Å³ per atom, 4.39 g/cm³", "Neighbours: Ba1 has 9 S at 3.06 to 3.70 Å. Ba2 has 9 S (8 at 3.16 to 3.34 and 1 at 3.80 Å) [1 more S at 4.43 Å]. Ba3 and Ba6 have 9 S at 3.12 to 3.55 Å. Ba4 has 8 S at 3.13 to 3.29 Å. Ba5 has 9 S at 3.07 to 3.64 Å. Bi has 6 S (3 at 2.61 to 2.66 and 3 at 3.24 to 3.41 Å) [BiS₃ trigonal pyramid; 2 more S at 3.89 to 3.90 Å]. B1, B2 and B3 have 3 S at 1.80 to 1.84 Å. S1, S2, S11 and S12 have 1 B at 1.82 to 1.84 Å and 4 Ba at 3.12 to 3.36 Å. S3, S7 and S10 have 2 Bi (1 at 2.61 to 2.66 and 1 at 3.24 to 3.41 Å) and 4 Ba at 3.14 to 3.55 Å. S4, S5, S6 and S8 have 1 B at 1.80 to 1.82 Å and 5 Ba at 3.06 to 3.70 Å. S9 has 1 B at 1.82 Å and 5 Ba (4 at 3.07 to 3.26 and 1 at 3.80 Å). The shortest Ba–B distance is 3.44 Å and Ba–Bi 3.96 Å.", "DFT ends in this structure both from the starting structure and from a learned potential's guess.", "Formation energy: −1.524 eV per atom, from bcc Ba (space group Im-3m), rhombohedral Bi (space group R-3m), α-rhombohedral B (space group R-3m) and orthorhombic S₈ (space group Fddd).", "Magnetism: no moments survive from a start with parallel spins.", "Band gap (vdW-DF3-opt2): 2.43 eV, direct, at a point near k = (0.07, 0.02, −0.15). Spin–orbit coupling, which is left out, may narrow this gap. In our tests on 266 insulators with bismuth, pooled over methods from PBE and r²SCAN to hybrids and G₀W₀, it took 0.45 eV off the gap in the median, and up to 1.7. Here k is in the reciprocal axes of the conventional cell."]}, "run_times": {"this_calculation": ["The learned potential PET-MAD, first guess at the structure, which DFT may not use (88 atoms): 37 s on 4 vCPUs (AMD EPYC).", "VASP, vdW-DF3-opt2 single point, 3 runs (88 atoms): from 18 min (4 k-points, spin-polarised, light settings) to 34 min (12 k-points) on 32 vCPUs (AMD EPYC), summing to 70 min.", "The learned potential PET-OMat, finite-difference Hessian to precondition DFT's relaxation, 2 runs (88 atoms): 34 to 35 s each on 4 vCPUs (AMD EPYC).", "VASP, vdW-DF3-opt2 relaxation, 2 runs (88 atoms): 41 min (3 k-points, 4 steps) and 55 min (4 k-points, 5 steps) on 32 vCPUs (AMD EPYC).", "VASP, vdW-DF3-opt2 single point with band energies (88 atoms, 6 k-points, bands at 142 k-points): 6.7 h on 32 vCPUs (AMD EPYC).", "Together these used 305 vCPU-hours."]}}